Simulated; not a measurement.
{"formula": "SrCu(SeO3)2", "space_group": "C2/c", "property": "phonon spectrum", "method": {"name": "harmonic phonons by finite displacements in r²SCAN", "program": "The DFT code for the forces and phonopy 4.13 for the dynamical matrices, with our own scripts for the force constants, their interpolation and the sums", "known_error": "In our tests of r²SCAN on magnetic insulators, mostly with a U, the highest optical frequency at Γ, without any longitudinal shift, was typically 1% from the measured one and at worst 35% (17 crystals), and the entropy, which lacks the spins' part, up to 22% too low (4). Those tests had phonopy's usual interpolation, and not this one, which hasn't been tested against measurement. It's least sure for the softest sound waves, which it can make too stiff or too soft, and so for the displacements, above all in layers, chains or molecules."}, "notes": ["Its magnetic state has less symmetry than its space group, as has any distortion that comes with it, which can split modes, and where it makes two kinds of one named point, the softer is listed.", "The LO–TO splitting is from Born charges and ε∞ found by perturbation theory with PBEsol+U, on the crystal as relaxed in PBEsol+U, with a U of 7 eV on Cu, so the longitudinal modes and the highest frequency are less sure than the rest.", "On a superlattice under 10 Å across the displacements may be off by 5% or more, since it has few of the long waves on which they rest.", "The sums over the modes are given whether or not the crystal survives to each temperature, and leave out anharmonicity, thermal expansion and the spins' part.", "An instability between the calculated wavevectors could be missed, as could a weak one to a uniform strain.", "The Debye temperature is that of a Debye spectrum with the same mean frequency, and can lie far from the usual one, which rests on the sound waves.", "Wavevectors q are in the reciprocal axes of the conventional cell.", "The remaining notes are on the crystal's structure and ground state.", "r²SCAN can choose the wrong magnetic order, or give one to a crystal that really has none."], "caution": "The crystal's structure or ground state is in some doubt; see the notes after the results.", "values": {"has_imaginary_modes": false, "highest_frequency_cm-1": 860, "optical_frequencies_at_gamma_cm-1": [41, 54, 64, 65, 85, 88, 98, 99, 100, 117, 120, 123, 129, 131, 137, 166, 167, 169, 169, 170, 188, 188, 193, 220, 238, 244, 251, 275, 280, 284, 285, 304, 317, 374, 376, 378, 380, 430, 433, 491, 492, 527, 527, 537, 558, 647, 647, 648, 652, 725, 750, 750, 752, 825, 856, 856, 858], "frequencies_at_zone_boundary_cm-1": {"q = (0, 0, 1/2)": [23, 23, 35, 35, 51, 51, 70, 70, 92, 92, 103, 103, 120, 120, 127, 127, 134, 134, 166, 166, 170, 170, 187, 187, 196, 196, 228, 228, 250, 250, 279, 279, 282, 282, 314, 314, 377, 377, 379, 379, 431, 431, 492, 492, 527, 527, 558, 558, 647, 647, 652, 652, 748, 748, 752, 752, 856, 856, 858, 858], "q = (1, 0, 0)": [45, 46, 62, 77, 82, 82, 95, 96, 111, 111, 119, 123, 123, 132, 133, 141, 141, 144, 144, 146, 157, 161, 162, 165, 182, 185, 216, 233, 233, 243, 271, 275, 281, 286, 302, 307, 374, 377, 387, 394, 438, 440, 500, 502, 517, 530, 544, 556, 656, 656, 662, 663, 745, 759, 770, 775, 828, 829, 838, 840], "q = (1, 0, 1/2)": [47, 47, 68, 68, 84, 84, 92, 92, 113, 113, 119, 119, 129, 129, 139, 139, 140, 140, 146, 146, 157, 157, 165, 165, 184, 184, 221, 221, 241, 241, 274, 274, 281, 281, 305, 305, 376, 376, 390, 390, 439, 439, 501, 501, 522, 522, 551, 551, 656, 656, 663, 663, 751, 751, 774, 774, 828, 828, 839, 839], "q = (1/2, 1/2, 0)": [53, 60, 62, 70, 76, 92, 95, 96, 98, 105, 108, 112, 112, 121, 132, 137, 141, 153, 155, 160, 190, 194, 210, 210, 212, 215, 224, 224, 225, 236, 250, 252, 271, 278, 292, 296, 360, 365, 389, 395, 470, 483, 490, 494, 502, 504, 537, 542, 667, 690, 693, 723, 731, 748, 754, 778, 830, 834, 835, 840], "q = (1/2, 1/2, 1/2)": [57, 57, 60, 70, 81, 88, 90, 96, 103, 103, 109, 110, 116, 119, 132, 140, 143, 148, 158, 158, 191, 192, 210, 211, 212, 215, 222, 225, 225, 236, 250, 251, 271, 278, 292, 295, 361, 364, 391, 393, 472, 480, 491, 497, 498, 504, 538, 542, 667, 689, 694, 723, 731, 743, 760, 775, 830, 834, 836, 840]}, "dispersion_cm-1": {"(ζ, 0, 0)": {"ζ = 0": [0, 0, 0, 41, 54, 64, 65, 85, 88, 98, 99, 102, 117, 120, 123, 129, 137, 140, 166, 167, 169, 170, 181, 188, 188, 193, 220, 238, 244, 255, 275, 280, 284, 285, 317, 320, 375, 376, 377, 380, 430, 433, 491, 501, 527, 527, 540, 558, 647, 647, 652, 657, 750, 750, 752, 771, 826, 856, 856, 858], "ζ = 1/2*": [33, 42, 57, 58, 66, 68, 77, 98, 101, 101, 101, 110, 122, 126, 133, 138, 138, 141, 150, 159, 166, 168, 172, 175, 185, 185, 221, 225, 243, 249, 273, 277, 281, 285, 309, 312, 374, 376, 384, 387, 435, 437, 496, 501, 521, 529, 542, 560, 650, 651, 657, 660, 737, 756, 770, 772, 827, 839, 847, 849], "ζ = 1": [45, 46, 62, 77, 82, 82, 95, 96, 111, 111, 119, 123, 123, 132, 133, 141, 141, 144, 144, 146, 157, 161, 162, 165, 182, 185, 216, 233, 233, 243, 271, 275, 281, 286, 302, 307, 374, 377, 387, 394, 438, 440, 500, 502, 517, 530, 544, 556, 656, 656, 662, 663, 745, 759, 770, 775, 828, 829, 838, 840]}, "(0, ζ, 0)": {"ζ = 0": [0, 0, 0, 41, 54, 64, 65, 85, 88, 98, 100, 109, 117, 120, 123, 131, 131, 137, 166, 167, 169, 169, 170, 188, 188, 193, 220, 239, 244, 251, 275, 284, 285, 297, 304, 317, 374, 376, 377, 396, 430, 433, 491, 492, 527, 527, 537, 558, 647, 647, 648, 725, 732, 750, 752, 782, 825, 856, 856, 858], "ζ = 1/2*": [52, 65, 70, 71, 79, 87, 90, 99, 101, 104, 105, 112, 114, 121, 130, 140, 144, 149, 156, 159, 188, 193, 210, 212, 213, 213, 221, 221, 232, 233, 245, 250, 274, 279, 293, 294, 359, 366, 388, 396, 473, 482, 492, 494, 500, 503, 537, 542, 677, 679, 710, 711, 732, 744, 757, 776, 829, 834, 838, 838], "ζ = 1": [45, 46, 62, 77, 82, 82, 95, 96, 111, 111, 119, 123, 123, 132, 133, 141, 141, 144, 144, 146, 157, 161, 162, 165, 182, 185, 216, 233, 233, 243, 271, 275, 281, 286, 302, 307, 374, 377, 387, 394, 438, 440, 500, 502, 517, 530, 544, 556, 656, 656, 662, 663, 745, 759, 770, 775, 828, 829, 838, 840]}, "(0, 0, ζ)": {"ζ = 0": [0, 0, 0, 41, 54, 64, 65, 85, 88, 98, 99, 101, 117, 120, 123, 129, 131, 137, 166, 169, 169, 170, 185, 188, 193, 200, 220, 238, 244, 252, 275, 280, 284, 285, 310, 317, 376, 377, 378, 380, 430, 433, 491, 492, 527, 527, 557, 558, 647, 647, 652, 652, 747, 750, 750, 752, 856, 856, 856, 858], "ζ = 1/4*": [12, 18, 26, 34, 51, 59, 73, 76, 86, 96, 101, 104, 118, 120, 124, 130, 131, 136, 166, 168, 170, 170, 186, 188, 194, 198, 223, 234, 247, 252, 276, 280, 282, 284, 311, 316, 377, 377, 379, 380, 430, 432, 491, 492, 527, 527, 557, 558, 647, 647, 652, 652, 748, 749, 751, 752, 856, 856, 857, 858], "ζ = 1/2": [23, 23, 35, 35, 51, 51, 70, 70, 92, 92, 103, 103, 120, 120, 127, 127, 134, 134, 166, 166, 170, 170, 187, 187, 196, 196, 228, 228, 250, 250, 279, 279, 282, 282, 314, 314, 377, 377, 379, 379, 431, 431, 492, 492, 527, 527, 558, 558, 647, 647, 652, 652, 748, 748, 752, 752, 856, 856, 858, 858]}}, "density_of_states": {"bin_width_cm-1": 50, "percent_of_modes": [2, 12, 16, 11, 9, 8, 1, 7, 1, 5, 6, 1, 0, 5, 4, 4, 6, 1]}, "mean_frequency_cm-1": 341, "mean_frequency_by_element_cm-1": {"Sr": 124, "Cu": 211, "Se": 254, "O": 428}, "debye_temperature_of_the_mean_frequency_K": 654, "widest_gap_cm-1": 79, "branch_groups": [{"branches": 36, "range_cm-1": [0, 323], "kinetic_energy_percent": {"O": 43, "Se": 25, "Sr": 17, "Cu": 15}}, {"branches": 4, "range_cm-1": [359, 398], "kinetic_energy_percent": {"O": 90}}, {"branches": 8, "range_cm-1": [430, 567], "kinetic_energy_percent": {"O": 83, "Se": 10}}, {"branches": 8, "range_cm-1": [646, 782], "kinetic_energy_percent": {"O": 85, "Se": 15}}, {"branches": 4, "range_cm-1": [825, 860], "kinetic_energy_percent": {"O": 86, "Se": 14}}], "zero_point_energy_meV_per_atom": 63.4, "vibrational_free_energy_meV_per_atom": {"50 K": 63, "100 K": 60, "200 K": 48, "298 K": 27, "600 K": -72, "1000 K": -259}, "vibrational_entropy_J_per_K_mol_atoms": {"50 K": 2.5, "100 K": 7.5, "200 K": 16.5, "298 K": 23.6, "600 K": 38.6, "1000 K": 50.7}, "isochoric_heat_capacity_J_per_K_mol_atoms": {"50 K": 4.7, "100 K": 10.0, "200 K": 16.0, "298 K": 19.3, "600 K": 23.1, "1000 K": 24.2}, "isochoric_specific_heat_at_298_K_J_per_g_K": 0.476, "mean_on_site_force_constant_N_per_m": {"Sr": 93, "Cu": 231, "Se": 560, "O": 229}, "rms_displacement_along_one_axis_at_298_K_Å": {"Sr": 0.103, "Cu": 0.101, "Se": 0.098, "O": 0.121}, "rms_displacement_along_one_axis_at_0_K_Å": {"Sr": 0.043, "Cu": 0.044, "Se": 0.041, "O": 0.064}, "rms_displacement_by_axis_at_298_K_Å": {"Sr": {"a": 0.109, "b": 0.108, "c": 0.091}, "Cu": {"a": 0.122, "b": 0.083, "c": 0.095}, "Se": {"a": 0.107, "b": 0.091, "c": 0.095}, "O": {"a": 0.14, "b": 0.111, "c": 0.11}}}, "structure": {"cell": {"a": 8.007, "b": 5.135, "c": 14.915, "beta": 90.34}, "sites": [["Sr", "4e", 0, 0.0541, 0.25], ["Cu", "4a", 0, 0, 0], ["Se", "8f", 0.146, 0.4968, 0.4071], ["O", "8f", 0.0251, 0.293, 0.0823], ["O", "8f", 0.0495, 0.2058, 0.8957], ["O", "8f", 0.1971, 0.4381, 0.3006]], "relaxed_in": "r²SCAN", "starting_structure": "a measured one from the Crystallography Open Database"}, "ground_state": {"method": "r²SCAN", "program": "dft", "energy_above_hull_meV_per_atom": 0, "magnetic_order": "antiferromagnetic"}, "notes_on_the_results": {"notes": ["The force constants are from frozen waves at 8 distinct wavevectors, on a superlattice that is at least 9 Å across. One 10.5 Å across wasn't run, since it might have passed our limits on one calculation's memory, time or number of runs. One further wave was calculated apart, and the interpolation doesn't use it.", "For the interpolation, each force constant, apart from the dipoles' part, which is summed by Ewald's method, is shared among its pair's periodic images, with weights that fall as the seventh power of their distance, and the shares are then adjusted to meet Born and Huang's conditions of rotational invariance and zero stress. That leaves the modes at the superlattice's own wavevectors as they were calculated.", "Calculated apart, the lowest mode is 30 cm⁻¹ at q = (1/2, 0, 1/4), where the interpolation gives 29.", "The optical frequencies at Γ are without the shift of the longitudinal modes, which takes none above the highest.", "The zone's boundary is listed only where a wave doubles the cell. The softest mode there has 38% of its kinetic energy on Se, 25% on O, 24% on Sr and 13% on Cu, and moves the atoms mostly along a.", "The forces are those of its calculated antiferromagnetic order at 0 K.", "The dispersion's lines are in the reciprocal axes of the conventional cell, and run from Γ up to the wave that doubles the primitive cell. A point with * is interpolated, which is least sure for the lowest branches, and can make a real mode imaginary, or an imaginary one real. At ζ = 0 the longitudinal modes have their shift for that direction. On a superlattice under 10 Å across, a low mode with * can be off by half or more, as one was in our test of HfVGe. The moments make some equivalent directions unlike. Each line is only one of those, and its indices don't say which.", "The remaining notes are on the crystal's structure and ground state.", "Without a U, the gap in r²SCAN of a compound with moments on an open d shell can be several times too narrow."]}, "run_times": {"this_property": ["r²SCAN single point, 319 runs (spin-polarised): from 31 s (40 atoms, 48 k-points) to 5.9 min (160 atoms, 12 k-points) on 16 vCPUs (AMD EPYC), summing to 10 h.", "PBEsol+U single point, 3 runs (40 atoms, spin-polarised): from 11 s (16 k-points) to 32 s (64 k-points) on 16 vCPUs (AMD EPYC), summing to 56 s.", "PBEsol+U search for the lowest filling of the orbitals (40 atoms, 6 k-points, spin-polarised, light settings): 31 s on 4 vCPUs (AMD EPYC).", "PBEsol+U relaxation (40 atoms, 16 k-points, spin-polarised, 6 steps): 24 s on 16 vCPUs (AMD EPYC).", "PBEsol+U single point with band energies, 2 runs (40 atoms, 64 k-points, spin-polarised): 44 s (bands at 52 k-points) and 62 s (bands at 66 k-points) on 16 vCPUs (AMD EPYC).", "PBEsol+U DFPT permittivity and Born charges with their ground state (40 atoms, 30 k-points, 48-point k-mesh for the field's response in a reduced basis, spin-polarised): 10 min on 32 vCPUs (AMD EPYC).", "phonopy, phonon spectrum and thermal properties from given force constants (20 atoms): 10 s on 4 vCPUs (AMD EPYC).", "phonopy, phonon spectrum and thermal properties from given force constants (20 atoms): 1.9 min on 1 vCPU (Intel Xeon).", "phonopy, phonon density of states from given force constants (20 atoms): 41 s on 1 vCPU (Intel Xeon).", "phonopy, phonon dispersion from given force constants (20 atoms): 1 s on 1 vCPU (Intel Xeon).", "Together these used 172 vCPU-hours."]}}